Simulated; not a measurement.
{"material": "P6₃/mmc Er(0001) on Pm-3m Ti₃AlC(100)", "family": "joints between two conductors", "design": {"substrate": "Ti3AlC", "film": "Er", "fit": 1}, "method": "One abrupt interface between two stoichiometric slabs in vacuum, at 0 K, with the film strained to the substrate. Indices are on the axes of each space group's standard setting. Each crystal was relaxed beforehand in r²SCAN+rVV10 in VASP. The learned potential PET-MAD ranked its faces and endings, and with D3 chose the arrangement, and but for magnetic metals and some other magnets set the film's thinning and inner displacements and each slab's far face, which DFT holds as they are. r²SCAN+rVV10 in our DFT code (PAW, 480 eV, dipole correction) relaxed up to 6 Å on each side of the interface, and the same atoms of each slab alone, for up to three pairs of endings. The values are those of the pair with the highest work of separation less the cost of its two cuts, which is the potential's less what the bare slabs gain in DFT.", "check_against_measurements": {"summary": "The works were compared with published values for 30 pairs. The 6 pairs of solid elements, whose values rest on estimated surface energies, were 0.27 J/m² off (root mean square), but the 24 of a metal on a carbide, nitride or boride, mostly measured as liquid drops and then raised by 28% (the median by which the solid metals' calculated surface energies exceed their liquids' measured surface tensions), were 1.3 J/m² too high on average, and their differences hardly beat predicting none (1.15 against 1.26 J/m²). The work functions of 41 faces, nearly all of elements, were 0.31 eV off, and 0.11 eV too low on average. Works between other compounds, and the distance, are unchecked. About a fifth of the library was added after this comparison: most of its magnets, ordered alloys and semimetals, every crystal of over 24 atoms, and those with Pr, Nd or a noble gas.", "properties": {"work of separation": {"bar": "missed, with an error in a change of 1.18 J/m², against a bar of 0.45 and 1.44 for predicting no change", "least_change_taken_as_resolved": "1.45 J/m²"}, "contact potential": {"bar": "missed, with an error in a change of 0.41 eV, against a bar of 0.30 and 0.82 for predicting no change", "least_change_taken_as_resolved": "0.45 eV"}}}, "known_limit": "Where our DFT code holds a lanthanide's 4f shell in the core, it uses pslibrary's PAW files with an added f projector. That projector was set by agreement with VASP, so a repeat in VASP isn't wholly independent.", "warnings": ["The 4f electrons of Er are held in the core, as for a trivalent atom, by pslibrary's PAW files with an added f projector that was set by agreement with VASP.", "Nothing tests how far the two crystals would react in time, or whether this interface could be grown. Other faces, endings or oxygen contents can give very different values."], "substrate": {"formula": "Ti3AlC", "space_group": "Pm-3m", "lattice_lengths_A": [4.163, 4.163, 4.163], "face": "(100)", "cells_in_the_ending": 1, "outer_planes_before_relaxing": "Ti₂C, TiAl at 2.1 Å", "on_the_relaxed_bare_face": "each element's outermost atom lies at a depth of 0.0 Å for C, 0.3 Å for Ti and 2.2 Å for Al", "bare_work_function_eV": 4.41}, "film": {"formula": "Er", "space_group": "P6_3/mmc", "lattice_lengths_A": [3.568, 3.568, 5.516], "face": "(0001)", "cells_in_the_ending": 1, "outer_planes_before_relaxing": "Er, Er at 2.8 Å", "note": "The lattice lengths are the unstrained crystal's, and the bare levels the strained film's.", "bare_work_function_eV": 3.51}, "fit": "5 cells of Er(0001) on 3 of Ti₃AlC(100), with [1-100] along [011], in 52.0 Å² and 70 atoms; the film is strained by −1.0% and −4.8% in the plane and +2.5% along its normal", "values": {"work_of_separation_J_per_m2": 3.05, "shortest_distance_across_A": 2.35, "contact_potential_eV": -0.89}, "standard_errors": {}, "definitions": {"work_of_separation_J_per_m2": "The energy to part the interface into two relaxed slabs, with the film still strained.", "shortest_distance_across_A": "The shortest distance between an atom of the substrate and one of the film.", "contact_potential_eV": "The film's work function less the substrate's, on the bare faces that join."}, "search": ["the learned potential PET-MAD, with D3's dispersion, relaxed 32 placings of 2 pairs of endings, and has a work of separation of 3.01 J/m² for this one", "Ti₃AlC ends, before relaxing and in one cell of its face, in Ti₂C, TiAl at 2.1 Å", "Er ends, before relaxing and in one cell of its face, in Er, Er at 2.8 Å", "the potential has no spin, and was given Y in place of Er"], "other_endings": ["in the same DFT with Ti₃AlC ending in TiAl, Ti₂C at 2.1 Å, which ranks 0.34 J/m² behind: contact potential −0.27 eV and work of separation 2.72 J/m², with a bare work function of 3.79 eV for Ti₃AlC and Er–Ti nearest across (its joined cell's furthest atom, of Er, moved 0.23 Å)"], "bonding": "shortest distance across 2.35 Å (Er–C, the film's atom first); contacts within 1.17 times their covalent radii and 0.7 Å of both atoms' shortest: Er–C 5.8 per nm² at 2.35–2.47 Å, Er–Ti 21.2 per nm² at 3.04–3.71 Å", "structure": {"cell_A": [[4.163, 4.163, 0.0], [-8.326, 4.163, 0.0], [0.0, 0.0, 38.4]], "symbols": "Ti Al Ti Ti C Ti Al Ti Ti C Ti Al Ti Ti C Ti Al Ti Ti C Ti Al Ti Ti C Ti Al Ti Ti C Ti Al Ti Ti C Ti Al Ti Ti C Ti Al Ti Ti C Er Er Er Er Er Er Er Er Er Er Er Er Er Er Er Er Er Er Er Er Er Er Er Er Er", "substrate_atoms": 45, "positions_from_the_learned_potential_A": [[-2.08, 6.25, 6.89], [-4.16, 4.17, 6.97], [-4.16, 6.24, 8.91], [-2.08, 4.16, 8.91], [-2.08, 6.24, 8.9], [-2.08, 6.25, 10.98], [-4.16, 4.17, 10.99], [-4.17, 6.25, 13.05], [-2.08, 4.16, 13.05], [-2.08, 6.25, 13.03], [-2.08, 6.25, 15.08], [-4.17, 4.17, 15.1], [-4.15, 6.27, 17.04], [-2.07, 4.18, 17.03], [-2.08, 6.25, 17.2], [2.08, 2.08, 6.89], [-8.32, 4.17, 6.97], [0.0, 2.08, 8.91], [-6.24, 4.16, 8.91], [-6.24, 6.24, 8.9], [-6.24, 6.25, 10.98], [0.0, 0.0, 10.99], [-0.0, 2.08, 13.04], [-6.24, 4.17, 13.05], [2.08, 2.08, 13.06], [2.05, 2.12, 15.13], [-0.01, 0.02, 15.12], [-0.01, 2.09, 17.22], [-6.26, 4.15, 17.05], [-6.22, 6.23, 17.31], [-2.08, 2.08, 6.89], [0.0, 4.17, 6.97], [0.0, 6.24, 8.91], [2.08, 4.16, 8.91], [-2.08, 2.08, 8.9], [-2.08, 2.08, 10.98], [0.0, 4.17, 10.99], [0.0, 6.24, 13.04], [2.09, 4.16, 13.04], [-2.08, 2.08, 13.05], [-2.04, 2.04, 15.12], [0.01, 4.15, 15.12], [-0.01, 6.21, 17.05], [2.1, 4.17, 17.22], [-2.1, 2.11, 17.28], [-2.86, 2.95, 31.51], [-0.96, 2.36, 28.67], [-2.87, 2.95, 25.71], [-0.95, 2.36, 22.77], [-2.69, 2.75, 19.64], [-5.36, 5.44, 31.51], [-3.46, 4.86, 28.67], [-5.37, 5.45, 25.71], [-3.44, 4.87, 22.7], [-5.51, 5.55, 19.68], [-2.03, 6.28, 31.51], [-0.13, 5.69, 28.67], [-2.04, 6.28, 25.71], [-0.13, 5.72, 22.77], [-2.03, 6.26, 19.62], [0.47, 3.78, 31.51], [2.37, 3.19, 28.67], [0.46, 3.78, 25.71], [2.37, 3.2, 22.77], [0.37, 3.85, 19.86], [-0.37, 0.45, 31.51], [-6.79, 4.02, 28.67], [-0.38, 0.45, 25.71], [-6.78, 4.03, 22.8], [-0.26, 0.31, 19.87]], "relaxed_positions_A": [[-2.08, 6.25, 6.89], [-4.16, 4.17, 6.97], [-4.16, 6.24, 8.91], [-2.08, 4.16, 8.91], [-2.08, 6.24, 8.9], [-2.08, 6.25, 10.98], [-4.16, 4.17, 10.99], [-4.16, 6.25, 13.07], [-2.08, 4.16, 13.06], [-2.08, 6.25, 13.05], [-2.08, 6.24, 15.12], [-4.16, 4.16, 15.11], [-4.15, 6.25, 17.05], [-2.08, 4.17, 17.05], [-2.08, 6.24, 17.28], [2.08, 2.08, 6.89], [-8.32, 4.17, 6.97], [0.0, 2.08, 8.91], [-6.24, 4.16, 8.91], [-6.24, 6.24, 8.9], [-6.24, 6.25, 10.98], [0.0, 0.0, 10.99], [0.0, 2.08, 13.05], [-6.25, 4.17, 13.07], [2.08, 2.08, 13.07], [2.06, 2.1, 15.17], [-0.02, 0.02, 15.14], [0.0, 2.09, 17.21], [-6.25, 4.15, 17.05], [-6.23, 6.23, 17.41], [-2.08, 2.08, 6.89], [0.0, 4.17, 6.97], [0.0, 6.24, 8.91], [2.08, 4.16, 8.91], [-2.08, 2.08, 8.9], [-2.08, 2.08, 10.98], [0.0, 4.17, 10.99], [0.0, 6.24, 13.07], [2.08, 4.16, 13.05], [-2.08, 2.08, 13.07], [-2.06, 2.06, 15.16], [0.02, 4.15, 15.14], [-0.01, 6.23, 17.05], [2.1, 4.16, 17.21], [-2.1, 2.1, 17.38], [-2.84, 2.95, 31.21], [-0.94, 2.36, 28.36], [-2.85, 2.95, 25.4], [-0.92, 2.36, 22.63], [-2.71, 2.76, 19.67], [-5.34, 5.44, 31.21], [-3.44, 4.85, 28.36], [-5.35, 5.45, 25.4], [-3.42, 4.88, 22.55], [-5.52, 5.56, 19.68], [-2.01, 6.28, 31.21], [-0.11, 5.69, 28.36], [-2.02, 6.28, 25.4], [-0.11, 5.74, 22.64], [-2.02, 6.28, 19.63], [0.49, 3.78, 31.21], [2.39, 3.19, 28.36], [0.48, 3.78, 25.4], [2.38, 3.21, 22.63], [0.37, 3.83, 19.86], [-0.35, 0.45, 31.21], [-6.77, 4.02, 28.36], [-0.36, 0.45, 25.4], [-6.74, 4.03, 22.65], [-0.29, 0.33, 19.86]], "largest_force_eV_per_A": 0.052}, "run_times": ["structure search with the learned potential PET-MAD and D3 (70 atoms): 98 s on 16 vCPUs (AMD EPYC).", "r²SCAN+rVV10 relaxation of a slab in our DFT code, 5 runs (25 to 70 atoms): 40 to 230 s each on 16 vCPUs (AMD EPYC, Intel Xeon).", "r²SCAN+rVV10 single point of a slab in our DFT code, 5 runs (25 to 70 atoms): 31 to 190 s each on 16 vCPUs (AMD EPYC, Intel Xeon)."]}